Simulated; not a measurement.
{"step": "MoO2Br2* → MoO2Br* + Br*", "covered_by": "CH3*, 8 in the cell, or 7.1 a nm²", "face": "Mo(110)", "about": "Part of a network of reactions for the thermal atomic layer deposition of Mo on itself. The slab was cut from the crystal at rev-vdW-DF2's lattice (a = 3.149 Å), and is 6.7 Å thick, with its lowest 50% of atoms held. In rev-vdW-DF2's tests of this slab with Cl, CO and an adatom, a finer k-mesh than the energies' moved an energy of adsorption by up to 0.03 eV (1.5%), a wider cell (where the site was the same) by 0.02 eV (0.8%), and more held layers by 0.02 eV (0.9%), where the percentages are of those energies' mean size. ", "method": "Plane-wave PAW DFT in our DFT code. rev-vdW-DF2 made the structures and vibrations, from starts that learned potentials proposed, and r²SCAN+rVV10, optB88-vdW and RPBE are single points on those structures. optB88-vdW is close kin to rev-vdW-DF2, so their agreement shows little. RPBE has no dispersion, so it binds large fragments too weakly, to the slab and to each other. A star marks what is adsorbed. Energies are electronic, with no zero-point energy unless they say so. PET-MAD ran with D3 dispersion. The slab is Mo64, with its lowest 32 atoms held, in a cell of 1.12 nm² by 25 Å, with a dipole correction. Its k-mesh is 2×2 shifted for structures and 3×3 for energies, which are extrapolated from a Gaussian smearing of 0.2 eV. Each energy had a search for lower electronic states. rev-vdW-DF2's also tested for a magnet, and the other methods have spin only where it found one. In a bond or a structure the slab's atoms are marked (s) and the layer's (l), and z is from the slab's highest atom under the layer alone. Atoms count as bonded within 1.22 times the sum of their covalent radii plus 0.1 Å, and hollows of different stacking aren't told apart. Wavenumbers are with the slab held still, so by the reduced mass the stretch of a bond to one of its atoms is too low, by up to about half where that atom is much the lighter. The layer is held still too, so the stretch of a heavy atom's bond to one of its light atoms can be several times too low. The layer's copies are spectators, and whatever the equation names is added to them. Every structure has that same count, which stay whole on the slab but are arranged anew, and its energy is taken against the layer alone, as its own search arranged it, which needn't be the lowest way. What is added can squeeze the spectators into the rest of a small cell, which can cost more than on a wide face at this coverage. Only a metal atom that is added, bare or in a complex, may bond to spectators, and not if one of its ligands is their like. Any other bond to one counts as another species, and so as another step. Whether such a layer would form, or last at a process's temperature, isn't tested here. Each reactant and product is at its lowest found, in a cell of its own with the whole layer. But MoO2Br2* was sought by landing the free molecule, so a lower form may lie behind a barrier. A path may pass through such a form, and the values still count from the given one.", "the_layer_alone_in_rev-vdW-DF2": {"copies_by_their_bonds": {"C to 2 Mo; H to 1 Mo": 3, "C to 3 Mo": 3, "C to 2 Mo": 2}}, "search": "The learned potential PET-MAD began 18 scans and 40 guesses with the bonds half made, tried tops in 96 further arrangements of the spectators, and refined the lowest. DFT tried 3 of its lowest paths, and a lower one may exist. Moves between sites, of the spectators too, are taken to be faster than the step.", "known_errors": ["Against 15 barriers of small molecules on Ru, Rh, Ir and NiAl, derived from measurements (three are those of functionals that match molecular beams, one of them RPBE), the mean absolute error was 0.41 eV (46% of the mean size) in rev-vdW-DF2, 0.50 (55%) in r²SCAN+rVV10, 0.35 (39%) in optB88-vdW and 0.16 (18%) in RPBE. On average rev-vdW-DF2 put the 7 from the gas 0.56 eV (77%) too low, the 5 splittings on the surface 0.29 eV (31%) too low and the 3 recombinations 0.28 eV (22%) too high. In rev-vdW-DF2, 29 differences between them of over 0.2 eV (0.87 on average) were 58% off, and 86% had the right sign. So rev-vdW-DF2 missed our pass mark (0.2 eV and 25%, with differences under 50% off and 85% right in sign). RPBE met it. Trends between faces are barely tested. No measured case had a halogen, a precursor or a large ligand, or was on Mo or a silicide.", "In all 26 whole reactions that were checked against tabulated enthalpies (of metal halides, carbonyls and RuO₄), all four methods put the way from the gaseous precursor to the film too far uphill, by a mean 1.6 to 1.9 eV a molecule (47% to 57% of the mean size). Their spread doesn't show this error, and how it's shared among the steps is unknown.", "That check is of clean faces. Among spectators only two values were checked, water's binding among O on Ru and CO's barrier to burning among O on Rh (with 0.44 of a layer, against the measured 0.5), and the mean absolute error was 0.18 eV (20% of the mean size) in rev-vdW-DF2, 0.33 (37%) in r²SCAN+rVV10, 0.18 (21%) in optB88-vdW and 0.27 (30%) in RPBE. These are too few for a pass.", "A lower arrangement may exist. A fragment that is no step's reactant has seldom had such a start.", "Of 161 random states and tops on covered faces, a search twice as long from another seed found one lower by over 0.1 eV for 29 (18%), by 1.12 eV at most, and only a higher one for 25. It found one for 1 of the 2 that had none.", "In 14 random cases with no spin in the narrower cells, VASP's r²SCAN+rVV10 gave the saddles' heights over their two ends within 0.008 eV of this program's on average (1.0% of their mean size), and 0.04 eV at worst."], "outcome": "On the lowest proposed path DFT couldn't converge this step's saddle, so the barrier is only an estimate, which may be too high or too low. The top is no stationary point: DFT relaxed it with its reacting coordinates held where PET-MAD's path was highest, and with springs on any other bond within the adsorbate that was about to part. ", "top_above_the_reactants_eV": {"clean": {"rev-vdW-DF2": 0.26, "r²SCAN+rVV10": 0.3, "optB88-vdW": 0.25, "RPBE": 0.23}}, "top_above_the_free_molecule_eV": {"clean": {"rev-vdW-DF2": -5.18, "r²SCAN+rVV10": -5.75, "optB88-vdW": -5.12, "RPBE": -3.07}}, "entrance": "PET-MAD pressed the molecule through the layer onto the slab and lifted it off in several ways, and DFT relaxed only the highest point of the lowest one or two, with the height of its centre held and springs that keep its bonds from stretching far, which can raise it. A point whose layer then moved by over 0.8 Å is passed over, so the easiest way in may be lower. It lay 4.9 Å from the slab, and at -0.51 eV against the free molecule in rev-vdW-DF2. So no clear barrier over the gas was seen, but the potential may hide one further in.", "in_rev-vdW-DF2": {"apart": {"MoO2Br2*": "Mo to 3 Mo; Br to 1 Mo; O to 3 Mo (×2); Mo to a spectator's C"}, "at_the_top": {"bonds_to_the_slab_Å": {"Mo1–Mo(s)": [2.41, 2.95, 3.1, 3.15], "Br3–Mo(s)": [2.54], "O4–Mo(s)": [2.16, 2.18], "O5–Mo(s)": [2.05, 2.11, 2.26]}, "own_bonds_Å": {"Mo1–Br2": 2.52, "Mo1–O4": 1.88, "Mo1–O5": 2.23}, "bader_charge_e": -1.77, "bader_charges_e": {"Mo1": 1.38, "Br2": -0.52, "Br3": -0.49, "O4": -1.05, "O5": -1.09}, "work_function_eV": {"the_layer_alone": 3.7, "with_it": 4.73}, "wavenumbers_cm-1": "41 59 72 103 124 158 164 215 270 290 304 365 388 502 616", "to_the_nearest_spectators_Å": ["Mo1–C(l) 2.11", "O4–H(l) 2.30", "Mo1–H(l) 2.55"], "structure_Å": "Mo1 0.00 0.00 1.91; Br2 0.22 0.96 4.24; Br3 3.55 0.82 2.36; O4 -1.75 -0.61 1.65; O5 0.62 2.01 1.17; Mo(s) 1.20 -1.88 -0.03; Mo(s) 0.52 0.64 -0.35; Mo(s) -1.45 -1.93 -0.03; Mo(s) -2.40 0.60 -0.05; Mo(s) 3.15 0.57 -0.13; Mo(s) -0.68 3.10 -0.08; Mo(s) 2.12 3.21 -0.03; C(l) 1.24 -1.60 2.49; H(l) -1.90 -2.83 2.20; H(l) -2.06 1.47 2.22"}}, "doubts": ["Some of these results are doubtful; see the notes after them."], "notes_on_the_results": {"doubts": ["On PET-MAD 97 of 112 starts of MoO2Br2* on the clean face broke up, so it may split as it lands. Its state is only the lowest that stayed whole.", "Another path has a saddle in rev-vdW-DF2, at +0.57 eV from this top."]}, "run_times": ["a search for a fragment's layers with the learned potential PET-MAD (128 atoms): 2,259 s on 16 vCPUs (AMD EPYC).", "anneals by molecular dynamics, and relaxations with a learned potential, and not DFT (96 atoms): 105 s on one shared H100.", "relaxations with a learned potential, and not DFT (96 atoms): 1 s on one shared H100.", "rev-vdW-DF2 relaxation of a slab in our DFT code, 5 runs (96 atoms): 73 to 189 s each on 16 vCPUs (AMD EPYC).", "rev-vdW-DF2 single point on a slab in our DFT code, with a search for lower electronic states, 3 runs (96 to 101 atoms): 22 to 1,240 s each on 16 vCPUs (AMD EPYC, Intel Xeon).", "a search for a fragment's poses with the learned potential PET-MAD (69 atoms): 492 s on 16 vCPUs (AMD EPYC).", "a search for a step's saddles with the learned potential PET-MAD, 2 runs (69 to 101 atoms): 241 to 3,390 s each on 16 vCPUs (AMD EPYC).", "a search for a fragment's poses among spectators with the learned potential PET-MAD (101 atoms): 1,391 s on 16 vCPUs (Intel Xeon).", "rev-vdW-DF2 search for a saddle and its ends in our DFT code, with the learned potential PET-MAD choosing the steps (101 atoms): 2,447 s on 16 vCPUs (Intel Xeon).", "r²SCAN+rVV10 single point on a slab in our DFT code, with a search for lower electronic states, 2 runs (96 to 101 atoms): 133 to 191 s each on 16 vCPUs (AMD EPYC).", "optB88-vdW single point on a slab in our DFT code, with a search for lower electronic states, 2 runs (96 to 101 atoms): 44 to 86 s each on 16 vCPUs (AMD EPYC, Intel Xeon).", "RPBE single point on a slab in our DFT code, with a search for lower electronic states, 2 runs (96 to 101 atoms): 36 to 114 s each on 16 vCPUs (AMD EPYC, Intel Xeon).", "rev-vdW-DF2 force constants of an adsorbate by finite differences in our DFT code (101 atoms): 804 s on 16 vCPUs (Intel Xeon)."]}